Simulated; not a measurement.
{"formula": "VGa3", "space_group": "I4/mmm", "property": "plasma frequency and Fermi velocity", "method": {"name": "r²SCAN", "program": "The DFT code and BoltzTraP2 26.3.1", "known_error": "In our tests on 28 metals, its plasma frequencies missed the measured ones by 13% in the median and were mostly too high, most of all in the magnets Fe and FeSn, at 1.7 and 2.6 times the measured."}, "notes": ["BoltzTraP2 interpolated the bands from 6517 irreducible k-points. The sums over the Fermi surface are at 300 K, without spin–orbit coupling. The plasma frequency is Drude's, unscreened. All electrons are taken to have one mean free path λ, which isn't calculated. Correlations that make electrons heavier are left out."], "caution": "Some of these results are doubtful; see the notes after them.", "values": {"plasma_frequency_eV": 1.35, "rms_fermi_velocity_1e5_m_per_s": 2.23, "resistivity_times_mean_free_path_1e-16_ohm_m2": 69.6, "lowest_plasma_frequency_eV": 1.27, "highest_plasma_frequency_eV": 1.52, "resistivity_times_mean_free_path_along_best_axis_1e-16_ohm_m2": 54.6, "resistivity_times_mean_free_path_along_worst_axis_1e-16_ohm_m2": 80.6}, "structure": {"cell": {"a": 3.699, "c": 8.411}, "sites": [["V", "2a", 0, 0, 0], ["Ga", "2b", 0, 0, 0.5], ["Ga", "4d", 0, 0.5, 0.25]], "relaxed_in": "r²SCAN", "starting_structure": "a calculated one from the Alexandria database"}, "ground_state": {"method": "r²SCAN", "program": "dft", "energy_above_hull_meV_per_atom": 74, "magnetic_order": "none"}, "notes_on_the_results": {"notes": ["The plasma frequency is 1.27 eV in the ab plane and 1.52 along c, with a root mean square of 1.35. On their own k-mesh, these sums have 0.20 states per eV and atom at the Fermi level.", "The resistivity times λ is 80.6 × 10⁻¹⁶ Ω m² in the ab plane and 54.6 along c, with a harmonic mean of 69.6.", "In this method it has few carriers, whose number rests on a slight overlap of the bands, so these figures are only rough.", "The remaining notes are on the crystal's structure and ground state.", "The ground state's bands, in r²SCAN, touch or overlap only slightly, and that functional can close a real gap."]}, "run_times": {"this_property": ["r²SCAN single point with band energies, 7 runs (4 atoms, 864 k-points): from 7 s (bands at 330 k-points) to 15 s (bands at 728 k-points) on 4 vCPUs (AMD EPYC), summing to 74 s.", "r²SCAN single point with band energies, 3 runs (4 atoms, 864 k-points): from 10 s (bands at 3,259 k-points) to 12 s (bands at 3,258 k-points) on 16 vCPUs (AMD EPYC), summing to 33 s.", "BoltzTraP2, band interpolation and Boltzmann transport, 4 runs (4 atoms, 4 bands): from 3 s (153 irreducible k-points) to 38 s (2,266 irreducible k-points) on 4 vCPUs (AMD EPYC), summing to 50 s.", "BoltzTraP2, band interpolation and Boltzmann transport (4 atoms, 4 bands, 6,517 irreducible k-points): 3.7 min on 32 vCPUs (AMD EPYC).", "Together these used 2.3 vCPU-hours."]}}